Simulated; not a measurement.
{"formula": "WFeP", "space_group": "Pnma", "property": "electric field gradients and quadrupole couplings", "method": {"name": "r²SCAN", "program": "dft", "known_error": "In our tests on 74 crystals, none a known magnet or with a U, 83 quadrupole couplings lay typically 10% from the measured ones, but small ones can be far off, and in four salts with nearly degenerate d orbitals Fe's Mössbauer splittings were mostly 1.6 to 3 times too large."}, "notes": ["The gradients are for atoms at rest. Vzz is the tensor's principal value of largest size.", "Spin–orbit coupling is left out, which can move the gradients at and beside W. In our tests it moved some heavy elements' by next to nothing, and Bi's in Bi₂Se₃ by over half.", "We haven't compared a gradient at W with measurement, so the known error doesn't cover it.", "The gradients are those of the magnetic state, whose order, uneven filling of the orbitals or slight distortion can give a site a gradient or an asymmetry that the structure's symmetry forbids. Where it makes a site's atoms differ, the largest is given.", "The remaining notes are on the crystal's structure and ground state.", "r²SCAN puts the magnetic metals Cr, Fe and Co too low in energy beside many of their compounds, so one that has been made can seem unstable, most of all where that element is among its competing phases."], "caution": "Some of these results are doubtful; see the notes after them.", "structure": {"cell": {"a": 5.871, "b": 3.638, "c": 6.68}, "sites": [["W", "4c", 0.0274, 0.25, 0.1703], ["Fe", "4c", 0.1403, 0.25, 0.5643], ["P", "4c", 0.2724, 0.25, 0.8777]], "relaxed_in": "r²SCAN", "starting_structure": "a calculated one, made by putting other elements into a structure from the Materials Project or the Crystallography Open Database and relaxing it with the learned potential PET-OMat"}, "values": {"sites": {"W": {"Vzz_1e21_V_per_m2": -14.2, "asymmetry": 0.12}, "Fe": {"Vzz_1e21_V_per_m2": -1.06, "asymmetry": 0.22, "Vzz_axis": "at 36° to its shortest bond (to P)"}, "P": {"Vzz_1e21_V_per_m2": 0.98, "asymmetry": 0.6}}}, "ground_state": {"method": "r²SCAN", "program": "dft", "energy_above_hull_meV_per_atom": 24, "magnetic_order": "antiferromagnetic", "kind_of_order_is_decided_in_this_method": false}, "notes_on_the_results": {"notes": ["By Löwdin's projections, Fe's d orbitals hold 7.14 electrons, and dxy + dx²−y² − (dxz + dyz)/2 − dz² is −0.02, with z along the axis of Vzz. These counts move charge from anions to cations, so they compare only between sites with like neighbours, and to about 0.03 electron. A positive imbalance makes Vzz more positive, but uneven p orbitals, which aren't counted, often outweigh it.", "At W and P, a coarser mesh of k-points may change the gradient by up to a quarter, or by 0.04 × 10²¹ V/m² where it is small.", "The remaining notes are on the crystal's structure and ground state.", "The magnetic order is undecided, since the lowest states are too close to rank with confidence. DFT often gives a metal weak moments that the real one lacks, so this one's may not be real."]}, "run_times": {"this_property": ["r²SCAN single point with electric field gradients, 2 runs (12 atoms, spin-polarised): 2.9 min (600 k-points) and 6.0 min (1,274 k-points) on 16 vCPUs (Intel Xeon).", "r²SCAN single point (12 atoms, 600 k-points, spin-polarised): 2.4 min on 16 vCPUs (Intel Xeon).", "Together these used 3.0 vCPU-hours."]}}